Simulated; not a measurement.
{"material": "amorphous SiO₂/largely crystalline HfO₂ with an oxide layer of 75% Nb and 25% B", "family": "dipole layers between amorphous silica and largely crystalline hafnia", "design": {"dopant": "Nb", "codopant": "B", "share": 25}, "added_cations_1e14_per_cm2": {"B": 1.81, "Nb": 5.44}, "method": "Learned potentials made this structure. NEP89 quenched the two films, and PET-MAD relaxed them, and then, with every mass set to 25 u, melted the middle of the stack at 5000 K, held it at 3200 K for 4.5 ps, cooled it to 1400 K in 9 ps and then to 100 K, and relaxed it. r²SCAN at 500 eV (PAW, Γ point, dipole correction) then relaxed it for up to 12 steps, towards 0.12 eV/Å. Atoms tagged 0 stayed where the potentials put them, and those tagged 2 moved as one body. The undoped stacks' and crystalline oxides' values were calculated beforehand in the DFT code, with the same PAW files. A threshold shift is the vacuum step of a blank, which is the same stack with a layer of HfO₂, less this stack's.", "check_against_measurements": "This method missed its check: for six elements, differences between mean shifts were 0.32 V off, where 0.25 was allowed and predicting no change gives 0.44. That supports a large change's direction, and not its size. The other quantities are unchecked. No measured shift was compared for B. No measured shift was compared for Nb.", "limits": "There is no silicon channel, gate metal or fixed charge, and the layer was put at the interface by hand. The potentials have no explicit long-range electrostatics. PET-MAD's energies favour large dipoles more than r²SCAN's do, so it probably exaggerates differences between layers. The slab's free faces can set its gap. The melt's height is fixed by an assumed volume for each oxide, which the added thickness mostly repeats.", "note": "This is one small glass. Its step scatters from glass to glass by 0.6 to 1.2 V, depending on the layer, so only the mean of many is a prediction. A state's shares are as the DFT code divides it among the atoms, and another division would give other shares.", "zero_of_the_shifts": "The blank only adds HfO₂ to HfO₂, which should shift nothing, yet its vacuum step lies 0.26 ± 0.05 V from that of the stack with no layer, for an unknown cause. So the zero of these shifts is unsure by about that much, and those from the blank were mostly more negative than the measured ones. This layer's mean shift is negative from the blank and positive from the stack with no layer, so the calculation doesn't show which way it moves a threshold.", "threshold_shift_of_all_cells_V": {"mean": -0.247, "standard_error": 0.063, "cells": 122, "mean_from_the_stack_with_no_layer": 0.011}, "r2SCAN": {"vacuum_step_hafnia_less_silica_eV": -1.197, "slab_gap_eV": 3.461, "highest_filled_state_shares": {"O": 0.95, "Si": 0.0, "Hf": 0.05, "Nb": 0.0, "B": 0.0}, "lowest_empty_state_shares": {"O": 0.31, "Si": 0.0, "Hf": 0.05, "Nb": 0.64, "B": 0.0}, "threshold_shift_V": -0.479, "largest_force_left_eV_per_angstrom": 0.108, "dopants": {"B": {"effective_coordination_number": 3.0, "oxygen_bond_angstrom": 1.373, "share_of_its_oxygens_on_Si": 0.5, "share_of_its_oxygens_on_Hf": 0.17}, "Nb": {"effective_coordination_number": 4.69, "oxygen_bond_angstrom": 1.933, "share_of_its_oxygens_on_Si": 0.08, "share_of_its_oxygens_on_Hf": 0.67}}, "Si_O_Si_bridges": 45, "oxygens_on_one_Si": 6, "O_O_bonds": 0}, "structure_from_the_learned_potentials": {"cell_angstrom": [10.5, 10.5, 30.0], "elements": "O O O O Si O O Si Si Si O O Si O O O O Si Si O O O O O Si Si O Si O O O O O Si Si Si O Si Si Si Si O O O O O O Si O O O O O O O O O O Si Si Si O O Si O O Si O O O Si O O O Hf O O Hf O O O Hf O O Hf O Hf Hf O O O O Hf Hf Hf O O O Hf Hf O O O O O O O Hf Hf Hf Hf O O Hf Hf O O O O Hf O O Hf Hf O Hf O Hf O O O Hf O O O O O O Hf O O O O O O Nb O O O Nb O O O O Nb B O O O O Nb B O O O O Nb O Nb O", "tags": "01001011111001110110111010011010100000000111001001101010000100000110111021211212122221222112111221122222221111111222111112112112121212122222121111111111111111111111111111", "positions_angstrom": [[6.782, 2.084, 7.659], [9.852, 8.378, 10.635], [2.41, 1.189, 8.457], [6.141, 0.869, 5.42], [1.536, 5.759, 12.166], [6.708, 7.78, 6.688], [5.347, 7.332, 12.406], [10.35, 2.309, 10.971], [10.108, 5.06, 9.927], [5.786, 8.532, 11.384], [5.69, 4.155, 20.676], [4.824, 8.987, 5.541], [7.979, 6.825, 7.106], [5.528, 1.638, 12.356], [4.81, 5.793, 10.3], [0.757, 4.777, 13.186], [10.348, 5.186, 8.341], [2.974, 9.736, 10.657], [8.566, 7.537, 10.043], [9.706, 1.882, 8.062], [1.393, 2.412, 10.526], [9.618, 5.17, 16.989], [8.903, 6.008, 10.466], [5.014, 4.557, 7.857], [2.791, 2.026, 9.818], [10.426, 5.354, 6.726], [1.465, 5.712, 6.274], [10.08, 3.716, 13.535], [2.317, 9.235, 9.306], [2.702, 5.34, 8.552], [9.6, 3.589, 10.344], [10.083, 3.88, 6.17], [10.249, 2.399, 12.586], [9.359, 0.531, 8.896], [7.016, 2.098, 6.047], [4.957, 0.007, 6.148], [5.346, 5.989, 5.598], [6.513, 0.741, 8.516], [1.21, 9.049, 8.18], [5.143, 7.518, 6.208], [9.977, 2.309, 6.516], [7.078, 7.984, 10.545], [1.728, 9.542, 11.699], [4.318, 5.094, 15.777], [9.336, 6.486, 6.231], [7.905, 10.429, 8.535], [3.41, 0.802, 10.714], [2.366, 6.455, 7.425], [0.948, 1.643, 6.181], [6.253, 9.975, 11.944], [6.122, 1.036, 10.08], [7.331, 5.355, 7.295], [0.999, 7.246, 12.473], [8.602, 1.874, 5.707], [3.738, 3.349, 9.745], [1.222, 7.476, 7.97], [6.362, 3.542, 5.646], [3.753, 7.246, 7.071], [2.174, 0.802, 6.861], [4.763, 5.872, 11.943], [5.979, 4.816, 6.576], [10.334, 9.829, 8.455], [5.356, 10.391, 7.745], [4.13, 4.898, 9.173], [1.809, 9.721, 6.832], [1.02, 5.39, 10.674], [6.988, 4.565, 13.673], [3.577, 0.885, 6.04], [9.607, 0.958, 10.445], [3.176, 5.665, 12.323], [0.382, 8.626, 11.896], [8.545, 7.534, 8.426], [7.618, 5.607, 22.754], [2.452, 4.208, 20.468], [2.366, 6.726, 23.05], [2.434, 1.708, 20.99], [9.379, 2.134, 20.798], [9.368, 1.474, 23.052], [9.811, 10.307, 17.299], [7.616, 8.133, 22.562], [6.423, 3.224, 14.397], [4.116, 4.142, 24.15], [4.108, 2.886, 22.567], [5.867, 8.098, 24.513], [2.366, 1.477, 23.052], [5.375, 9.615, 20.383], [5.868, 6.724, 23.045], [4.116, 9.391, 24.148], [2.369, 5.292, 24.58], [10.484, 3.23, 15.046], [0.763, 7.06, 18.81], [0.614, 8.132, 22.564], [5.716, 5.653, 19.314], [0.556, 8.29, 20.44], [2.542, 0.397, 18.471], [5.87, 5.29, 24.574], [0.615, 2.883, 22.569], [5.681, 6.908, 20.852], [5.894, 0.444, 19.126], [5.868, 1.475, 23.05], [9.368, 2.847, 24.522], [2.364, 8.099, 24.52], [5.867, 0.039, 24.577], [2.368, 0.041, 24.578], [4.116, 0.36, 22.758], [7.616, 2.883, 22.566], [4.237, 4.214, 18.542], [2.043, 1.145, 15.101], [7.482, 3.107, 20.513], [0.794, 2.845, 20.471], [4.077, 8.172, 20.468], [7.568, 10.042, 18.294], [9.868, 9.87, 20.008], [0.617, 9.388, 24.149], [7.618, 9.387, 24.147], [9.368, 0.037, 24.579], [0.24, 4.431, 19.274], [2.285, 7.004, 20.938], [1.914, 4.795, 17.28], [5.679, 6.633, 15.85], [7.809, 4.885, 19.557], [7.618, 0.358, 22.76], [4.07, 2.942, 20.469], [9.386, 5.993, 18.91], [9.366, 8.096, 24.516], [2.227, 5.694, 19.1], [4.091, 1.571, 18.958], [7.619, 4.141, 24.147], [5.863, 1.708, 20.897], [9.366, 5.29, 24.576], [3.328, 2.638, 14.327], [0.618, 4.139, 24.153], [2.396, 9.351, 19.723], [5.866, 2.85, 24.518], [4.339, 8.857, 10.704], [0.618, 0.356, 22.759], [0.619, 5.605, 22.76], [2.366, 2.85, 24.524], [9.369, 6.724, 23.047], [4.108, 8.135, 22.564], [5.974, 0.369, 15.057], [4.116, 5.609, 22.759], [8.791, 7.568, 17.738], [6.943, 5.888, 14.583], [9.645, 2.456, 17.688], [8.28, 9.006, 16.8], [6.514, 8.576, 16.175], [7.54, 1.798, 19.017], [9.924, 9.321, 12.964], [4.595, 9.721, 15.865], [9.109, 9.182, 15.106], [0.406, 0.213, 14.602], [4.812, 2.29, 16.376], [8.57, 4.292, 13.331], [3.69, 3.672, 16.745], [5.955, 0.728, 11.425], [5.857, 4.805, 12.487], [2.048, 2.378, 16.748], [0.853, 1.338, 19.059], [6.401, 6.104, 17.553], [0.192, 3.726, 16.906], [10.003, 9.772, 14.247], [4.184, 7.997, 15.427], [3.949, 6.798, 18.914], [3.659, 0.175, 14.365], [9.583, 6.905, 20.774], [9.312, 0.732, 18.783], [2.58, 10.297, 16.556], [5.102, 1.863, 14.229], [4.719, 9.938, 17.758]]}, "structure_after_r2SCAN": {"cell_angstrom": [10.5, 10.5, 30.0], "elements": "O O O O Si O O Si Si Si O O Si O O O O Si Si O O O O O Si Si O Si O O O O O Si Si Si O Si Si Si Si O O O O O O Si O O O O O O O O O O Si Si Si O O Si O O Si O O O Si O O O Hf O O Hf O O O Hf O O Hf O Hf Hf O O O O Hf Hf Hf O O O Hf Hf O O O O O O O Hf Hf Hf Hf O O Hf Hf O O O O Hf O O Hf Hf O Hf O Hf O O O Hf O O O O O O Hf O O O O O O Nb O O O Nb O O O O Nb B O O O O Nb B O O O O Nb O Nb O", "tags": "01001011111001110110111010011010100000000111001001101010000100000110111021211212122221222112111221122222221111111222111112112112121212122222121111111111111111111111111111", "positions_angstrom": [[6.782, 2.084, 7.659], [9.874, 8.358, 10.64], [2.41, 1.189, 8.457], [6.141, 0.869, 5.42], [1.538, 5.742, 12.17], [6.708, 7.78, 6.688], [5.367, 7.319, 12.394], [10.346, 2.301, 10.981], [10.115, 5.051, 9.926], [5.796, 8.521, 11.367], [5.619, 4.206, 20.722], [4.824, 8.987, 5.541], [7.979, 6.825, 7.106], [5.516, 1.627, 12.369], [4.825, 5.784, 10.297], [0.762, 4.742, 13.178], [10.348, 5.186, 8.341], [2.988, 9.714, 10.646], [8.583, 7.528, 10.045], [9.706, 1.882, 8.062], [1.394, 2.374, 10.554], [9.579, 5.212, 17.005], [8.906, 5.997, 10.459], [5.014, 4.557, 7.857], [2.79, 2.014, 9.826], [10.426, 5.354, 6.726], [1.465, 5.712, 6.274], [10.059, 3.714, 13.545], [2.332, 9.225, 9.291], [2.702, 5.34, 8.552], [9.607, 3.58, 10.341], [10.083, 3.88, 6.17], [10.222, 2.397, 12.595], [9.359, 0.531, 8.896], [7.016, 2.098, 6.047], [4.957, 0.007, 6.148], [5.346, 5.989, 5.598], [6.513, 0.741, 8.516], [1.21, 9.049, 8.18], [5.143, 7.518, 6.208], [9.977, 2.309, 6.516], [7.099, 7.978, 10.544], [1.75, 9.498, 11.69], [4.295, 5.1, 15.823], [9.336, 6.486, 6.231], [7.905, 10.429, 8.535], [3.416, 0.783, 10.708], [2.366, 6.455, 7.425], [0.948, 1.643, 6.181], [6.242, 9.972, 11.914], [6.118, 1.051, 10.075], [7.331, 5.355, 7.295], [0.993, 7.217, 12.5], [8.602, 1.874, 5.707], [3.718, 3.351, 9.746], [1.222, 7.476, 7.97], [6.362, 3.542, 5.646], [3.753, 7.246, 7.071], [2.174, 0.802, 6.861], [4.772, 5.862, 11.938], [5.979, 4.816, 6.576], [10.334, 9.829, 8.455], [5.356, 10.391, 7.745], [4.13, 4.898, 9.173], [1.809, 9.721, 6.832], [1.024, 5.387, 10.672], [6.966, 4.557, 13.701], [3.577, 0.885, 6.04], [9.6, 0.955, 10.445], [3.18, 5.67, 12.306], [0.398, 8.599, 11.91], [8.545, 7.534, 8.426], [7.534, 5.687, 22.785], [2.375, 4.246, 20.486], [2.282, 6.806, 23.082], [2.358, 1.765, 21.025], [9.301, 2.178, 20.818], [9.284, 1.554, 23.083], [9.733, 10.371, 17.285], [7.532, 8.213, 22.593], [6.403, 3.222, 14.437], [4.032, 4.222, 24.182], [4.024, 2.966, 22.599], [5.782, 8.178, 24.545], [2.282, 1.557, 23.083], [5.302, 9.658, 20.398], [5.784, 6.804, 23.077], [4.032, 9.471, 24.18], [2.285, 5.372, 24.612], [10.444, 3.258, 15.067], [0.69, 7.094, 18.841], [0.529, 8.212, 22.596], [5.653, 5.696, 19.355], [0.49, 8.332, 20.464], [2.475, 0.435, 18.468], [5.786, 5.37, 24.605], [0.53, 2.963, 22.601], [5.592, 6.962, 20.882], [5.821, 0.473, 19.14], [5.783, 1.555, 23.082], [9.283, 2.927, 24.553], [2.28, 8.179, 24.551], [5.782, 0.119, 24.608], [2.284, 0.121, 24.609], [4.032, 0.44, 22.79], [7.532, 2.962, 22.598], [4.184, 4.241, 18.581], [2.024, 1.166, 15.104], [7.404, 3.145, 20.54], [0.719, 2.884, 20.494], [4.001, 8.22, 20.498], [7.501, 10.08, 18.291], [9.825, 9.924, 19.992], [0.532, 9.468, 24.18], [7.533, 9.467, 24.178], [9.283, 0.117, 24.61], [0.165, 4.471, 19.292], [2.21, 7.055, 20.964], [1.87, 4.808, 17.315], [5.651, 6.652, 15.879], [7.747, 4.915, 19.592], [7.533, 0.438, 22.791], [3.998, 2.983, 20.498], [9.317, 6.037, 18.931], [9.282, 8.176, 24.548], [2.159, 5.74, 19.132], [4.008, 1.603, 18.986], [7.534, 4.221, 24.178], [5.786, 1.753, 20.914], [9.282, 5.37, 24.607], [3.321, 2.656, 14.331], [0.533, 4.219, 24.184], [2.324, 9.39, 19.714], [5.782, 2.93, 24.55], [4.347, 8.826, 10.681], [0.533, 0.436, 22.79], [0.535, 5.685, 22.791], [2.281, 2.93, 24.555], [9.285, 6.804, 23.078], [4.024, 8.215, 22.596], [5.942, 0.379, 15.094], [4.032, 5.689, 22.79], [8.754, 7.626, 17.749], [6.903, 5.876, 14.615], [9.58, 2.496, 17.707], [8.241, 9.052, 16.798], [6.471, 8.598, 16.171], [7.457, 1.845, 19.031], [9.953, 9.306, 12.979], [4.546, 9.723, 15.876], [9.101, 9.19, 15.112], [0.377, 0.248, 14.606], [4.744, 2.286, 16.402], [8.549, 4.296, 13.344], [3.648, 3.684, 16.786], [5.945, 0.733, 11.42], [5.854, 4.789, 12.495], [1.992, 2.398, 16.766], [0.8, 1.39, 19.077], [6.352, 6.189, 17.602], [0.144, 3.765, 16.936], [10.0, 9.778, 14.258], [4.131, 7.997, 15.452], [3.879, 6.834, 18.949], [3.642, 0.181, 14.366], [9.508, 6.967, 20.791], [9.229, 0.783, 18.783], [2.538, 10.326, 16.55], [5.078, 1.858, 14.236], [4.658, 9.975, 17.764]]}, "run_times": ["melt and quench of 2 cells with the learned potential PET-MAD, 64 runs (170 atoms): 2,084 to 5,626 s each on 4 vCPUs (AMD EPYC, Intel Xeon).", "r²SCAN relaxation, 126 runs (170 atoms): 123 to 1,141 s each on 16 vCPUs (AMD EPYC, Intel Xeon).", "HSE06 single point, 4 runs (170 atoms): 560 to 1,243 s each on 16 vCPUs (Intel Xeon)."]}